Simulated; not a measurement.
{"formula": "U2N3", "space_group": "Ia-3", "property": "relaxed structure and formation energy", "method": {"name": "r²SCAN", "program": "dft", "known_error": "On compounds of Pa to Cm in our tests, with or without rVV10, it missed over 50 measured formation enthalpies by 0.07 to 0.08 eV per atom and 147 volumes by 2.2% on average. Its competing phases and elements may have used any of our builds. Put on one zero, their energies agreed within 0.13 meV per atom in nine of ten, but about one magnetic run in fifty ended in another state."}, "notes": ["A learned potential took the relaxation's first steps, and DFT finished it. No distortion of lower symmetry was looked for, except any that an order of spins or orbitals brings, so the crystal may be unstable against one.", "The values with spin–orbit coupling rest on a further run, with no atom moved and the spins started along c. All the others leave it out. With Pa to Cm we haven't tested the coupling's effect on the formation energy against measurement, and it can differ much between functionals and between programs.", "The hull is built from a list of measured and predicted phases of these elements, in the same method. Most of those were relaxed by a learned potential and then loosely by DFT, which in a few left the potential's cell as it was.", "In our tests the cohesive energies of Th to Cm missed by up to 1 eV per atom.", "The states at the Fermi level are averaged over about 0.1 eV.", "A label such as U1 counts that element's sites, in the structure's order.", "The formation energy is relative to α-U and N₂ molecules.", "A partly filled 5f shell has several states in r²SCAN, and a calculation can end in one that is up to 0.1 eV per atom above the lowest, with another gap and another ranking of the magnetic orders. In our tests, r²SCAN's volumes for metals with moments on uranium ran from 4% too small to 7% too large. In our tests against measurement, r²SCAN bound U₂N₃ too strongly, by 0.12 to 0.15 eV per atom, though it had UN's formation energy right.", "The moments on uranium are the spins alone, without the orbital moment, which opposes the spin and is usually as large or larger. The real moments on uranium, and their order, may be quite different, and in many such metals they vanish.", "Uranium has no stable isotope, so this crystal is radioactive.", "DFT can miss strong correlation in the 5f bands of uranium, so the real states at the Fermi level may be quite different.", "r²SCAN can give a metal moments that are too large, or that the real one lacks, and can choose the wrong order."], "values": {"formation_energy_eV_per_atom": -1.669, "energy_above_hull_meV_per_atom": 0, "cohesive_energy_eV_per_atom": 6.73, "band_gap_eV": 0.0, "states_at_fermi_level_per_eV_per_atom": 0.74, "unenhanced_sommerfeld_coefficient_mJ_per_K2_per_mol_of_atoms": 1.74, "density_g_per_cm3": 11.16, "volume_Å3_per_atom": 15.41, "magnetic_order": "ferromagnetic", "kind_of_order_is_decided_in_this_method": true, "net_moment_μB_per_formula_unit": 3.0, "formation_energy_with_spin_orbit_eV_per_atom": -1.727, "band_gap_with_spin_orbit_eV": 0.0, "states_at_fermi_level_with_spin_orbit_per_eV_per_atom": 0.74, "dimensions_of_bonding": 3, "is_polar": false, "nearest_neighbours_Å": {"U–N": 2.26}, "neighbours": {"U1": "6 N at 2.28 Å and 6 U at 3.63 Å [UN₆ octahedron, angles 78 to 102°]", "U2": "6 N (2 at 2.26, 2 at 2.34 and 2 at 2.35 Å) and 6 U at 3.63 Å", "N": "4 U at 2.26 to 2.35 Å"}, "lowest_mixture_of_other_formulas": [{"formula": "U16N25", "space_group": "R3", "share_of_atoms": 0.911, "formation_energy_eV_per_atom": -1.674, "structure_is_from": "the Materials Project"}, {"formula": "UN", "space_group": "R-3m", "share_of_atoms": 0.089, "formation_energy_eV_per_atom": -1.516, "structure_is_from": "the Materials Project"}], "energy_above_that_mixture_meV_per_atom": -9}, "measured": ["Measured at an unlisted temperature: a = 10.699 Å (Rundle et al., Journal of the American Chemical Society 70, 99, 1948; COD 4124681). The relaxed volume is 0.7% larger. In the measured cell, the relaxed fractional coordinates put every atom within 0.05 Å of its measured place.", "The measured magnetic order is antiferromagnetic, with k = (0, 0, 1), by resonant x-ray scattering, on an epitaxial film, at low temperature (quoted by Springell et al., arXiv:2307.01018, 2023).", "The measured Néel temperature is about 90 K (quoted by Springell et al., arXiv:2307.01018, 2023).", "A real order can be non-collinear, or repeat over a longer distance than any of the few arrangements that are calculated.", "Measured: density 11.3 g/cm³ (bixbyite).", "Measured: density 11.24 g/cm³ (cubic, Mn2O3 type, X-ray density).", "Measured: formation enthalpy -169.4 kcal/mol, or -1.469 eV/atom (298 K, dissociation pressure).", "Measured: formation enthalpy -169 kcal/mol (298 K).", "Measured: formation enthalpy -169.4 kcal/mol (298 K, dissociation pressure).", "Measured: volume 15.31 Å³/atom (diffraction)."], "structure": {"cell": {"a": 10.723}, "sites": [["U", "8a", 0, 0, 0], ["U", "24d", 0.2722, 0, 0.25], ["N", "48e", 0.1026, 0.1337, 0.6302]], "relaxed_in": "r²SCAN", "before_relaxation": {"source": "a measured one from the Crystallography Open Database", "space_group": "Ia-3", "cell": {"a": 10.699}, "sites": [["U", "8a", 0, 0, 0], ["U", "24d", 0.268, 0, 0.25], ["N", "48e", 0.105, 0.135, 0.63]]}}, "notes_on_the_results": {"notes": ["Through its 6 N, each U shares edges with 6 U, and corners with 6 U (U–N–U 120 to 122°).", "Another structure of this formula, one from the Materials Project in space group P-3m1, lies 27 meV per atom above the crystal.", "The relaxed crystal is itself among the listed phases, one from the Materials Project, and the Materials Project or the COD lists a sample in its space group."]}, "run_times": {"relaxation_and_ground_state": ["The learned potential PET-OMat, first guess at the structure, which DFT may not use (40 atoms): 9 s on 4 vCPUs (Intel Xeon).", "r²SCAN single point, 18 runs: from 12 s (40 atoms, 5×5×5 k-mesh, light settings) to 8.3 min (160 atoms, 4×4×4 k-mesh, spin-polarised) on 16 vCPUs (AMD EPYC), summing to 41 min.", "r²SCAN relaxation, 3 runs (spin-polarised): from 3.1 min (40 atoms, 4×4×4 k-mesh, 2 steps) to 3.5 h (160 atoms, 16 k-points, 9 steps) on 16 vCPUs (AMD EPYC), summing to 3.7 h.", "r²SCAN relaxation (40 atoms, 4×4×4 k-mesh, spin-polarised, 9 steps): 61 min on 32 vCPUs (AMD EPYC).", "r²SCAN single point (40 atoms, 5×5×5 k-mesh, spin-polarised, light settings): 2.6 min on 16 vCPUs (AMD EPYC).", "r²SCAN relaxation, with its SCF unconverged (40 atoms, 4×4×4 k-mesh, spin-polarised): 12 min on 16 vCPUs (AMD EPYC).", "r²SCAN single point with band energies, 2 runs (40 atoms, 256 k-points, spin-polarised): 71 s (bands at 14 k-points) and 1.8 min (bands at 38 k-points) on 16 vCPUs (AMD EPYC).", "r²SCAN single point with density of states (40 atoms, 32 k-points, 256-point k-mesh for the density of states, spin-polarised): 43 s on 16 vCPUs (AMD EPYC).", "r²SCAN+SOC single point with density of states (40 atoms, 32 k-points, 256-point k-mesh for the density of states): 3.5 min on 16 vCPUs (AMD EPYC).", "Together these used 108 vCPU-hours."]}}